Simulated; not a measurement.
{"material": "amorphous SiO₂/largely crystalline HfO₂ with an oxide layer of 50% Mo and 50% Yb", "family": "dipole layers between amorphous silica and largely crystalline hafnia", "design": {"dopant": "Yb", "codopant": "Mo", "share": 50}, "added_cations_1e14_per_cm2": {"Mo": 3.63, "Yb": 3.63}, "method": "Learned potentials made this structure. NEP89 quenched the two films, and PET-MAD relaxed them, and then, with every mass set to 25 u, melted the middle of the stack at 5000 K, held it at 3200 K for 4.5 ps, cooled it to 1400 K in 9 ps and then to 100 K, and relaxed it. r²SCAN in VASP at 420 eV (PAW, Γ point, dipole correction) then relaxed it for up to 12 steps, towards 0.12 eV/Å. Atoms tagged 0 stayed where the potentials put them, and those tagged 2 moved as one body. A threshold shift is the vacuum step of a blank, which is the same stack with a layer of HfO₂, less this stack's. The learned potential is poor for open 4f shells, so it melted Lu in place of Yb, and only the DFT relaxation tells the two apart. There Yb is trivalent, with its 4f electrons held in the core, so their levels are left out of the gap. Our DFT code has no PAW file of Eu, Gd or Yb with 4f in the core, so VASP calculated these cells. The undoped ones are our DFT code's.", "check_against_measurements": "This method missed its check: for six elements, differences between mean shifts were 0.32 V off, where 0.25 was allowed and predicting no change gives 0.44. That supports a large change's direction, and not its size. The other quantities are unchecked. No measured shift was compared for Mo. No measured shift was compared for Yb.", "limits": "There is no silicon channel, gate metal or fixed charge, and the layer was put at the interface by hand. The potentials have no explicit long-range electrostatics. PET-MAD's energies favour large dipoles more than r²SCAN's do, so it probably exaggerates differences between layers. The slab's free faces can set its gap. The melt's height is fixed by an assumed volume for each oxide, which the added thickness mostly repeats.", "note": "This is one small glass. Its step scatters from glass to glass by 0.6 to 1.2 V, depending on the layer, so only the mean of many is a prediction. A state's shares are of its weight inside VASP's PAW spheres, and another division would give other shares.", "zero_of_the_shifts": "The blank only adds HfO₂ to HfO₂, which should shift nothing, yet its vacuum step lies 0.26 ± 0.05 V from that of the stack with no layer, for an unknown cause. So the zero of these shifts is unsure by about that much, and those from the blank were mostly more negative than the measured ones. This layer's mean shift is negative from the blank and positive from the stack with no layer, so the calculation doesn't show which way it moves a threshold.", "threshold_shift_of_all_cells_V": {"mean": -0.118, "standard_error": 0.078, "cells": 128, "mean_from_the_stack_with_no_layer": 0.147}, "r2SCAN": {"vacuum_step_hafnia_less_silica_eV": -1.291, "slab_gap_eV": 2.412, "highest_filled_state_shares": {"O": 0.93, "Si": 0.0, "Hf": 0.07, "Yb": 0.0, "Mo": 0.0}, "lowest_empty_state_shares": {"O": 0.24, "Si": 0.0, "Hf": 0.01, "Yb": 0.03, "Mo": 0.72}, "threshold_shift_V": -0.531, "largest_force_left_eV_per_angstrom": 0.226, "dopants": {"Mo": {"effective_coordination_number": 4.06, "oxygen_bond_angstrom": 1.798, "share_of_its_oxygens_on_Si": 0.13, "share_of_its_oxygens_on_Hf": 0.27}, "Yb": {"effective_coordination_number": 5.06, "oxygen_bond_angstrom": 2.179, "share_of_its_oxygens_on_Si": 0.4, "share_of_its_oxygens_on_Hf": 0.4}}, "Si_O_Si_bridges": 43, "oxygens_on_one_Si": 11, "O_O_bonds": 0}, "structure_from_the_learned_potentials": {"cell_angstrom": [10.5, 10.5, 30.0], "elements": "O O Si O O O O O O Si Si Si Si O O Si O Si O O O Si Si O O Si O O Si O O O O Si O Si Si O O Si O O O O O O O O Si O O O Si O O O O Si Si Si Si O Si Si O O O O O Si O O Hf O O Hf O Hf Hf O O O Hf Hf O O Hf O Hf O Hf O O O Hf O Hf O O O O O Hf O O O O O O O O O O O O O O O O Hf O O Hf Hf O O O Hf O O Hf Hf O O O Hf O O Hf Hf O Hf Hf Hf O O Yb O O O Mo Mo Yb O Mo O Yb O O O O O O Yb O Mo O O O O", "tags": "11001001010010001110111011101010100111100110100101100101011000010011101021212121212121112222221211111221222211121111211111121122221122221221212211111111111111111111111111", "positions_angstrom": [[9.648, 5.513, 17.691], [4.17, 8.455, 9.928], [0.344, 5.976, 6.263], [9.718, 9.804, 5.451], [4.534, 2.175, 10.449], [4.152, 6.838, 7.95], [7.251, 0.693, 5.336], [8.456, 4.059, 11.347], [0.529, 8.757, 7.57], [7.1, 0.021, 11.443], [0.458, 9.596, 8.942], [3.5, 6.407, 6.523], [5.457, 5.678, 11.749], [6.832, 5.11, 6.813], [0.654, 3.058, 7.994], [5.507, 4.121, 6.681], [7.032, 10.28, 9.822], [0.179, 7.51, 10.961], [7.828, 5.57, 9.186], [6.113, 8.684, 7.955], [1.278, 2.483, 10.628], [5.438, 3.299, 9.717], [8.238, 5.566, 10.755], [4.323, 5.068, 6.066], [0.13, 8.017, 12.471], [2.01, 10.152, 11.661], [2.752, 3.888, 13.694], [5.189, 3.599, 8.189], [0.446, 2.113, 9.317], [5.562, 2.706, 5.809], [6.983, 6.248, 11.562], [8.28, 10.356, 7.539], [7.831, 1.477, 11.765], [6.818, 10.139, 8.222], [4.544, 0.043, 5.419], [4.542, 1.435, 11.889], [4.382, 3.811, 13.878], [5.544, 0.189, 11.92], [10.054, 8.634, 9.9], [5.759, 1.071, 5.973], [3.595, 9.379, 7.57], [4.221, 6.71, 11.731], [6.94, 2.764, 9.7], [9.48, 6.137, 7.192], [4.814, 2.41, 13.147], [8.721, 3.647, 7.543], [3.735, 7.748, 5.561], [1.742, 9.765, 10.114], [0.486, 8.895, 5.936], [9.397, 2.098, 9.78], [9.684, 6.245, 10.86], [1.92, 6.02, 6.74], [4.563, 8.34, 8.374], [0.577, 3.367, 18.973], [1.916, 9.595, 5.491], [5.216, 4.657, 10.535], [0.292, 7.362, 5.366], [3.208, 7.746, 11.041], [8.192, 2.61, 10.674], [8.717, 0.44, 6.068], [3.476, 9.358, 5.941], [0.119, 4.393, 5.784], [10.071, 3.192, 6.778], [0.357, 4.39, 17.662], [9.642, 1.796, 6.066], [0.574, 0.648, 8.566], [1.759, 7.101, 10.589], [2.998, 0.925, 12.071], [5.298, 4.955, 13.173], [8.234, 5.179, 7.68], [7.899, 9.469, 12.306], [5.866, 0.78, 7.569], [6.64, 5.886, 23.138], [0.112, 9.607, 15.356], [4.891, 7.0, 22.847], [6.484, 6.679, 19.252], [6.638, 4.513, 24.61], [4.702, 4.323, 20.615], [1.392, 3.222, 24.238], [6.764, 0.308, 20.93], [3.142, 4.514, 24.608], [8.457, 2.482, 19.602], [8.391, 8.473, 24.234], [3.441, 1.58, 19.146], [1.393, 9.728, 22.651], [9.788, 2.043, 14.188], [10.057, 1.487, 19.125], [9.838, 3.118, 16.913], [3.14, 5.886, 23.135], [3.14, 9.763, 24.61], [10.141, 0.64, 23.134], [10.141, 4.516, 24.61], [3.141, 2.072, 24.664], [6.641, 7.322, 24.663], [1.426, 9.758, 20.606], [1.392, 4.477, 22.654], [10.186, 6.953, 19.231], [3.68, 2.923, 17.771], [3.184, 7.317, 16.59], [0.323, 4.327, 13.343], [1.351, 4.489, 16.288], [8.389, 4.478, 22.655], [8.391, 3.222, 24.237], [0.258, 8.416, 17.972], [10.141, 2.074, 24.662], [3.14, 7.322, 24.66], [4.891, 1.751, 22.847], [10.141, 7.325, 24.662], [7.849, 3.816, 15.168], [10.298, 6.195, 15.022], [6.617, 8.28, 20.801], [8.389, 9.727, 22.65], [8.484, 10.409, 18.747], [2.853, 8.47, 20.11], [5.008, 0.253, 18.975], [5.042, 7.968, 18.904], [8.39, 7.002, 22.846], [3.066, 5.705, 20.931], [6.366, 5.55, 20.885], [6.853, 1.479, 19.122], [2.351, 6.539, 14.041], [5.433, 2.704, 19.812], [9.302, 9.398, 16.958], [6.64, 0.637, 23.137], [10.35, 5.712, 20.903], [2.954, 3.11, 20.522], [10.14, 9.766, 24.603], [1.392, 8.473, 24.234], [4.89, 9.724, 22.653], [1.392, 1.754, 22.847], [8.328, 9.321, 20.587], [1.454, 4.503, 20.543], [4.892, 4.475, 22.652], [6.642, 2.072, 24.663], [6.641, 9.764, 24.609], [4.891, 8.47, 24.236], [10.268, 8.458, 20.638], [8.39, 1.753, 22.846], [3.14, 0.637, 23.138], [5.341, 3.88, 17.272], [1.39, 7.002, 22.845], [4.89, 9.41, 20.455], [10.14, 5.888, 23.138], [4.892, 3.221, 24.236], [8.31, 7.605, 19.062], [2.862, 8.857, 12.21], [9.667, 9.539, 13.368], [0.702, 0.217, 12.454], [2.716, 9.559, 14.962], [8.305, 8.021, 16.054], [3.341, 7.878, 14.933], [1.155, 5.217, 14.574], [1.283, 2.388, 12.739], [1.754, 1.634, 15.035], [1.552, 0.275, 16.057], [3.296, 0.308, 21.054], [3.204, 6.898, 18.731], [0.136, 0.694, 17.239], [4.657, 5.297, 18.823], [10.037, 0.477, 20.934], [2.768, 0.321, 17.305], [4.78, 3.986, 15.421], [4.972, 7.836, 14.537], [8.24, 5.939, 16.101], [1.519, 0.858, 19.4], [8.803, 2.379, 15.592], [1.378, 5.615, 18.689], [8.227, 0.72, 15.964], [6.661, 2.44, 17.368], [6.735, 5.57, 17.494]]}, "structure_after_r2SCAN": {"cell_angstrom": [10.5, 10.5, 30.0], "elements": "O O Si O O O O O O Si Si Si Si O O Si O Si O O O Si Si O O Si O O Si O O O O Si O Si Si O O Si O O O O O O O O Si O O O Si O O O O Si Si Si Si O Si Si O O O O O Si O O Hf O O Hf O Hf Hf O O O Hf Hf O O Hf O Hf O Hf O O O Hf O Hf O O O O O Hf O O O O O O O O O O O O O O O O Hf O O Hf Hf O O O Hf O O Hf Hf O O O Hf O O Hf Hf O Hf Hf Hf O O Yb O O O Mo Mo Yb O Mo O Yb O O O O O O Yb O Mo O O O O", "tags": "11001001010010001110111011101010100111100110100101100101011000010011101021212121212121112222221211111221222211121111211111121122221122221221212211111111111111111111111111", "positions_angstrom": [[9.8, 5.298, 17.384], [4.131, 8.443, 9.918], [0.344, 5.976, 6.263], [9.718, 9.804, 5.451], [4.641, 1.938, 10.308], [4.152, 6.838, 7.95], [7.251, 0.693, 5.336], [8.332, 4.059, 11.363], [0.529, 8.757, 7.57], [7.119, -0.058, 11.421], [0.458, 9.596, 8.942], [3.5, 6.407, 6.523], [5.398, 5.59, 11.659], [6.832, 5.11, 6.813], [0.654, 3.058, 7.994], [5.507, 4.121, 6.681], [7.037, 10.264, 9.808], [0.074, 7.56, 10.966], [7.827, 5.566, 9.181], [6.113, 8.684, 7.955], [1.473, 2.438, 10.542], [5.507, 3.139, 9.659], [8.165, 5.571, 10.762], [4.323, 5.068, 6.066], [0.098, 8.163, 12.435], [2.033, 10.053, 11.626], [2.849, 3.787, 13.615], [5.189, 3.599, 8.189], [0.524, 2.113, 9.314], [5.562, 2.706, 5.809], [6.877, 6.263, 11.5], [8.28, 10.356, 7.539], [7.811, 1.425, 11.75], [6.818, 10.139, 8.222], [4.544, 0.043, 5.419], [4.6, 1.295, 11.79], [4.479, 3.706, 13.766], [5.574, 0.038, 11.932], [9.988, 8.67, 9.868], [5.759, 1.071, 5.973], [3.595, 9.379, 7.57], [4.077, 6.483, 11.47], [7.036, 2.667, 9.604], [9.48, 6.137, 7.192], [4.903, 2.361, 12.957], [8.721, 3.647, 7.543], [3.735, 7.748, 5.561], [1.754, 9.689, 10.079], [0.486, 8.895, 5.936], [9.532, 2.149, 9.939], [9.58, 6.289, 10.951], [1.92, 6.02, 6.74], [4.563, 8.34, 8.374], [0.768, 3.13, 18.601], [1.916, 9.595, 5.491], [5.288, 4.408, 10.599], [0.292, 7.362, 5.366], [3.117, 7.63, 10.911], [8.21, 2.588, 10.689], [8.717, 0.44, 6.068], [3.476, 9.358, 5.941], [0.119, 4.393, 5.784], [10.071, 3.192, 6.778], [0.508, 4.181, 17.322], [9.642, 1.796, 6.066], [0.574, 0.648, 8.566], [1.625, 7.076, 10.518], [3.067, 0.786, 12.008], [5.253, 4.978, 13.133], [8.234, 5.179, 7.68], [7.948, 9.38, 12.23], [5.866, 0.78, 7.569], [6.818, 5.58, 22.724], [0.43, 9.325, 15.151], [5.069, 6.693, 22.433], [6.66, 6.45, 18.89], [6.817, 4.207, 24.196], [4.887, 4.1, 20.208], [1.571, 2.916, 23.824], [6.953, 0.056, 20.539], [3.32, 4.207, 24.195], [8.629, 2.217, 19.288], [8.569, 8.166, 23.82], [3.58, 1.292, 18.764], [1.572, 9.421, 22.237], [9.875, 1.874, 13.979], [10.239, 1.268, 18.803], [9.918, 2.904, 16.602], [3.318, 5.58, 22.721], [3.318, 9.457, 24.196], [10.319, 0.333, 22.72], [10.319, 4.209, 24.197], [3.319, 1.766, 24.251], [6.819, 7.016, 24.249], [1.571, 9.446, 20.192], [1.57, 4.171, 22.24], [10.37, 6.692, 18.922], [3.912, 2.602, 17.407], [3.344, 7.266, 16.083], [0.436, 4.241, 13.012], [1.461, 4.292, 15.96], [8.567, 4.171, 22.241], [8.569, 2.916, 23.824], [0.478, 8.241, 17.783], [10.319, 1.768, 24.248], [3.318, 7.016, 24.246], [5.069, 1.444, 22.433], [10.319, 7.019, 24.248], [7.955, 3.583, 14.842], [10.394, 6.035, 14.799], [6.763, 8.041, 20.404], [8.567, 9.421, 22.236], [8.656, 10.159, 18.387], [3.014, 8.191, 19.669], [5.203, 0.049, 18.64], [5.224, 7.735, 18.484], [8.568, 6.695, 22.432], [3.262, 5.428, 20.556], [6.529, 5.316, 20.501], [7.069, 1.189, 18.761], [2.364, 6.471, 13.676], [5.782, 2.646, 19.211], [9.513, 9.163, 16.686], [6.819, 0.33, 22.723], [10.557, 5.415, 20.526], [3.199, 2.85, 20.115], [10.318, 9.459, 24.19], [1.57, 8.166, 23.82], [5.069, 9.418, 22.239], [1.57, 1.448, 22.433], [8.506, 9.034, 20.218], [1.679, 4.244, 20.159], [5.07, 4.169, 22.238], [6.82, 1.766, 24.249], [6.82, 9.457, 24.195], [5.07, 8.164, 23.822], [10.418, 8.157, 20.352], [8.569, 1.447, 22.432], [3.319, 0.33, 22.724], [5.631, 3.544, 17.066], [1.569, 6.696, 22.431], [5.04, 9.137, 20.05], [10.318, 5.581, 22.724], [5.07, 2.915, 23.822], [8.497, 7.344, 18.752], [2.85, 8.701, 12.167], [9.619, 9.743, 13.365], [0.757, 0.212, 12.373], [3.006, 9.613, 14.628], [8.477, 7.796, 15.835], [3.425, 7.884, 14.421], [1.268, 5.114, 14.264], [1.394, 2.31, 12.63], [1.88, 1.541, 14.867], [1.722, 0.104, 15.795], [3.461, -0.005, 20.651], [3.386, 6.71, 18.191], [0.271, 0.506, 16.95], [4.804, 5.077, 18.422], [10.193, 0.164, 20.547], [2.906, 0.016, 17.082], [4.999, 3.758, 15.268], [5.045, 7.796, 13.997], [8.398, 5.715, 15.761], [1.663, 0.642, 19.113], [8.818, 2.128, 15.378], [1.558, 5.392, 18.334], [8.507, 0.274, 15.455], [7.06, 2.073, 16.898], [6.97, 5.255, 17.22]]}, "run_times": ["melt and quench of 2 cells with the learned potential PET-MAD, 64 runs (170 atoms): 2,215 to 4,688 s each on 4 vCPUs (AMD EPYC, Intel Xeon).", "r²SCAN relaxation in VASP, 128 runs (170 atoms): 1,305 to 7,396 s each on 16 vCPUs (AMD EPYC, Intel Xeon).", "HSE06 single point in VASP, 4 runs (170 atoms): 1,923 to 3,424 s each on 16 vCPUs (AMD EPYC, Intel Xeon)."]}